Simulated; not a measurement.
{"formula": "MnFeO3", "space_group": "Ibca", "property": "relaxed structure and formation energy", "method": {"name": "r²SCAN+U (U = 1.7 eV on Mn and 2.5 eV on Fe)", "program": "dft", "known_error": "On oxides and halides with a U in our tests, it missed measured formation enthalpies by 0.03 eV per atom and volumes by 1% on average. Its competing phases and elements may have used any of our builds. Put on one zero, their energies agreed within 0.13 meV per atom in nine of ten, but about one magnetic run in fifty ended in another state."}, "notes": ["A learned potential took the relaxation's first steps, and DFT finished it. No distortion of lower symmetry was looked for, except any that an order of spins or orbitals brings, so the crystal may be unstable against one.", "The hull is built from a list of measured and predicted phases of these elements, in the same method. Most of those were relaxed by a learned potential and then loosely by DFT, which in a few left the potential's cell as it was.", "The energies of the metals with a U, and of O₂, F₂ and Cl₂, each have a shift that is fitted to measured formation enthalpies.", "A label such as Mn1 counts that element's sites, in the structure's order.", "The formation energy is relative to Mn's fitted energy, Fe's fitted energy and O₂'s fitted energy.", "The relaxed crystal is itself among the listed phases, one from the Materials Project.", "Its gap is called direct or indirect in the zone of the magnetic cell, which is twice as large as the crystal's primitive cell and folds its bands.", "In our tests on oxides, the gap in r²SCAN with a U missed measured ones by 0.5 eV on average, and was about as often too wide as too narrow.", "r²SCAN+U can choose the wrong magnetic order, or give one to a crystal that really has none."], "caution": "Some of these results are doubtful; see the notes after them.", "values": {"formation_energy_eV_per_atom": -1.843, "energy_above_hull_meV_per_atom": 17, "band_gap_eV": 1.32, "gap_is_direct": true, "least_direct_gap_eV": 1.32, "density_g_per_cm3": 5.0, "volume_Å3_per_atom": 10.54, "magnetic_order": "antiferromagnetic", "kind_of_order_is_decided_in_this_method": false, "net_moment_μB_per_formula_unit": 0.0, "dimensions_of_bonding": 3, "is_polar": false, "nearest_neighbours_Å": {"Mn–O": 1.87, "Fe–O": 1.95}, "neighbours": {"Mn1 and Mn2": "6 O (4 at 1.87 to 2.02 and 2 at 2.25 to 2.27 Å)", "Fe1 and Fe2": "6 O at 1.95 to 2.12 Å", "O1": "2 Fe at 1.95 and 1.99 Å and 2 Mn at 1.98 and 2.27 Å", "O2": "2 Mn at 1.87 and 2.25 Å and 2 Fe at 2.00 and 2.03 Å", "O3": "2 Mn at 1.93 and 2.02 Å and 2 Fe at 2.06 and 2.12 Å"}, "shortest_distances_of_other_pairs_Å": {"Mn–Fe": 3.09, "Fe–Fe": 3.1, "Mn–Mn": 3.16}, "lowest_mixture_of_other_formulas": [{"formula": "Fe2O3", "space_group": "R-3c", "share_of_atoms": 0.5, "formation_energy_eV_per_atom": -1.703, "structure_is_from": "the Materials Project"}, {"formula": "Mn2O3", "space_group": "Pbca", "share_of_atoms": 0.5, "formation_energy_eV_per_atom": -2.018, "structure_is_from": "the Materials Project"}], "energy_above_that_mixture_meV_per_atom": 17}, "measured": ["Measured on MnFeO3 (bixbyite, Ia-3): density 5.032 g/cm³ (X-ray).", "Measured on MnFeO3 (bixbyite, Ia-3): density 4.945 g/cm³."], "structure": {"cell": {"a": 9.402, "b": 9.504, "c": 9.44}, "sites": [["Mn", "8c", 0.2166, 0, 0.25], ["Mn", "8d", 0.25, 0.2182, 0], ["Fe", "8a", 0, 0, 0], ["Fe", "8e", 0, 0.25, 0.2892], ["O", "16f", 0.0833, 0.1251, 0.1472], ["O", "16f", 0.1332, 0.1435, 0.4204], ["O", "16f", 0.1425, 0.0936, 0.8641]], "relaxed_in": "r²SCAN+U (U = 1.7 eV on Mn and 2.5 eV on Fe)", "before_relaxation": {"source": "a calculated one from the Materials Project", "space_group": "Ibca", "cell": {"a": 9.521, "b": 9.554, "c": 9.573}, "sites": [["Mn", "8c", 0.2163, 0, 0.25], ["Mn", "8d", 0.25, 0.2181, 0], ["Fe", "8a", 0, 0, 0], ["Fe", "8e", 0, 0.25, 0.29], ["O", "16f", 0.0849, 0.129, 0.1459], ["O", "16f", 0.132, 0.1412, 0.418], ["O", "16f", 0.1408, 0.0911, 0.8665]]}}, "notes_on_the_results": {"notes": ["Through its 6 O, each Mn shares edges with 2 Mn and 4 Fe, and corners with 2 Mn (Mn–O–Mn 121°) and 4 Fe. Through its 6 O, each Fe shares edges with 4 Mn and 2 Fe, and corners with 4 Mn and 2 Fe (Fe–O–Fe 133°).", "Another structure of this formula, one built by analogy with a form of FeCrO₃, in space group P-1, lies 6 meV per atom above the crystal.", "The magnetic order is undecided, since the lowest states are too close to rank with confidence.", "In rougher runs, whose k-points may differ, another magnetic order lies only 1.1 meV per Mn or Fe atom above the one that is given, and has a gap in r²SCAN+U that is about 0.5 eV narrower.", "In its magnetic order, a distortion shifts atoms by up to 0.03 Å, which is averaged out in the structure that is given. Before that averaging, Mn2 has 6 O at 1.86 to 2.31 Å; Fe2 has 6 O at 1.95 to 2.14 Å.", "Occupations of the d shells' natural orbitals, out of 1 for each spin, with U = 2.5 eV on Fe and 1.7 eV on Mn: Mn1, majority 0.99 × 3, 0.98, 0.48 and minority 0.25, 0.14, 0.08, 0.07, 0.06; Mn2, majority 0.99 × 3, 0.98, 0.47 and minority 0.25, 0.13, 0.08 × 2, 0.07; Fe1, majority 1.00 × 3, 0.99, 0.98 and minority 0.28, 0.25, 0.09, 0.08 × 2; Fe2, majority 1.00 × 3, 0.99 × 2 and minority 0.29, 0.22, 0.12, 0.09, 0.08.", "The electrons with a U may settle in several states, and this is the lowest that a search found in this cell."]}, "run_times": {"relaxation_and_ground_state": ["The learned potential PET-OMat, first guess at the structure, which DFT may not use (40 atoms): 10 s on 4 vCPUs (Intel Xeon).", "r²SCAN+U single point, 3 runs (40 atoms, 3×3×3 k-mesh, spin-polarised): 21 to 56 s each on 4 vCPUs (Intel Xeon), summing to 2.0 min.", "r²SCAN+U single point, 91 runs (spin-polarised): from 8 s (40 atoms, 3×3×3 k-mesh, light settings) to 54 s (80 atoms, 54 k-points) on 16 vCPUs (AMD EPYC), summing to 29 min.", "r²SCAN+U single point (40 atoms, 96 k-points, spin-polarised): 4 s on one H100 GPU.", "r²SCAN+U search for the lowest filling of the orbitals, 3 runs (40 atoms, 2×2×2 k-mesh, spin-polarised, light settings): 2.8 to 4.7 min each on 4 vCPUs, summing to 11 min.", "r²SCAN+U search for the lowest filling of the orbitals (80 atoms, 4 k-points, spin-polarised, light settings): 30 s on 16 vCPUs (AMD EPYC).", "r²SCAN+U relaxation, 2 runs (40 atoms, 3×3×3 k-mesh, spin-polarised): 63 s (6 steps) and 2.5 min (7 steps) on 4 vCPUs (Intel Xeon).", "r²SCAN+U relaxation, 3 runs (3×3×3 k-mesh, spin-polarised): from 41 s (40 atoms, 7 steps) to 70 s (80 atoms, 6 steps) on 16 vCPUs (AMD EPYC), summing to 2.5 min.", "r²SCAN+U relaxation (40 atoms, 45 k-points, spin-polarised, 5 steps): 6 s on one H100 GPU.", "r²SCAN+U single point with band energies, 2 runs (80 atoms, 54 k-points, spin-polarised): 76 s (bands at 10 k-points) and 3.3 min (bands at 59 k-points) on 16 vCPUs (AMD EPYC).", "Together these used 11 vCPU-hours and 10 s of an H100."]}}